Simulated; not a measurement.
{"what": "The passage of one S atom through graphene with a single C vacancy whose 3 rim atoms are replaced by N.", "series": ["Non-metal atoms through graphene with a single C vacancy whose 3 rim atoms are replaced by N (the atom changes)", "S atoms through openings in graphene (the opening changes)"], "method": "Plane-wave PAW DFT in VASP 6.6.1, with Gaussian smearing of 0.05 eV, and a correction of the energy for the cell's dipole. Structures, and every value that names no other method, are from r²SCAN+rVV10 on a shifted 2×2 k-mesh, at its own lattice constant. Structures, paths and vibrations are on quicker settings (450 eV, coarser grids and softer datasets), and the values under energies are single points at 500 eV. At each minimum and top the next lower total moment was tried too. So was the next higher, if the free guest and the empty sheet have that much, if moments were opposed, or if the gap for turning a spin was under 1.2 eV. Where a low-lying state had two or more unpaired electrons on separate atoms, one start with those opposed was tried as well. The values of HSE06+D3(BJ), rev-vdW-DF2, RPBE+D3(0) are single points at those structures, from r²SCAN+rVV10's lowest spin state and any of another total within 0.4 eV, and not their own minima or saddles. D3 is added by the library dftd3, with no three-body term. Each value under energies includes the change that r²SCAN+rVV10 gave on a shifted 4×4 k-mesh. The periodic cell is neutral, with one guest, and the sheet free-standing, with no substrate or field. Spin is collinear, with no spin–orbit coupling. Energies are static, with no zero-point or thermal terms, except where they say so.", "search": "The learned potential PET-MAD-S 1.6 proposed the structures: it dropped the atom on up to ten spots of each face (or of one, where they're alike) and put it at 16 random places in the sheet, all within 2.3 Å of the defect's middle, and relaxed 11 ways through, of which 1 had its minima relaxed in DFT. The minima and tops given here were then relaxed in r²SCAN+rVV10, with every atom free and the cell fixed, by our own optimiser. A hop's images were roughly relaxed across it, each with a spring to its proposed place, and its saddle was then converged with no spring. A saddle's order was tested only in the guest's own vibrations. The atom was also dropped into the widest channel in r²SCAN+rVV10 itself, and straight over the potential's best landing if that lay within the sheet and no other drop had reached it. The path is the lowest over all those hops, which may be joined through copies by symmetry. Hops that looked far lower than the highest weren't climbed. No path was tried on which the atom stays behind in place of one of the sheet's, or carries one away, so a lower route may exist.", "lab_check": "This kind missed its only measured barrier: r²SCAN+rVV10 gives 4.2 eV for H through flat graphene, four times the 1.0 eV that one lab infers for it (Sun et al., arXiv:1912.09220), perhaps of another process. H's binding to graphene is within 3% of a value inferred from its lifetime on graphite, and Si's bond in graphene's vacancy within 4% of its imaged length. Six of seven observed sites or moments are right. The exception is H on h-BN, which is seen on B in a thin film, and here rests unbonded. Nothing is checked for the chalcogenides, or for a barrier at a defect.", "known_errors": "The search can miss a lower path or minimum. Two random cases that were searched again, harder and from another seed, gave the same within 1 meV, which is too few to say how often. The cell's size is still untested for atoms. The other functionals are at the main one's lattice constant, so part of their spread is strain. In graphene and h-BN, RPBE gains about 0.8 eV for each Å by which the sheet's bonds lengthen in all, which can be most of a low barrier, and rev-vdW-DF2 a third of that. ", "definitions": "A minimum counts if the guest has pulled none of the sheet's atoms from its place and lies within 3.1 Å of the defect's axis, or else only where no other was found. A landing is the lowest such one that an atom dropped from that side relaxed into, which can lie within the sheet, or any lower one on the paths at over 0.5 Å from the middle on that side, if the way from there has the same top. A barrier is the path's top over that landing, so it leaves out the energy to get away again afterwards. The binding energy is the free atom's and the empty sheet's, less that of the deepest minimum that counts, which needn't lie on the path. A height is over the sheet's middle plane, as that lies about the atom. ", "empty_sheet": {"cell": "N3C68", "lattice_constant_A": 2.456, "faces_are_alike": true, "widest_straight_channel_radius_to_the_nuclei_A": 1.49, "buckling_A": 0.38, "cell_moment_muB": {"r²SCAN+rVV10": 1.0, "HSE06+D3(BJ)": 1.0, "rev-vdW-DF2": 0.72, "RPBE+D3(0)": 0.89}, "about": "It was relaxed from the lowest form that an earlier search, in our DFT code, had found from starts near the plain cut. One whose atoms have hopped to other sites could be lower.", "largest_move_as_the_opening_relaxed_A": 0.22}, "free_atom_moment_muB": {"r²SCAN+rVV10": 2.0, "HSE06+D3(BJ)": 2.0, "rev-vdW-DF2": 2.0, "RPBE+D3(0)": 2.0}, "outcome": "In r²SCAN+rVV10 the top lies 0.9 eV over the free atom, so a landed atom leaves the sheet more easily than it passes, unless leaving has as high a barrier, which wasn't calculated.", "energies": {"barrier_from_above_eV": {"r²SCAN+rVV10": 3.05, "HSE06+D3(BJ)": 3.29, "rev-vdW-DF2": 2.94, "RPBE+D3(0)": 2.96}, "binding_energy_eV": {"r²SCAN+rVV10": 2.14, "HSE06+D3(BJ)": 2.18, "rev-vdW-DF2": 2.44, "RPBE+D3(0)": 1.94}, "top_over_the_free_atom_eV": {"r²SCAN+rVV10": 0.92, "HSE06+D3(BJ)": 1.11, "rev-vdW-DF2": 0.5, "RPBE+D3(0)": 1.02}, "deepest_minimum_over_an_adatom_on_the_perfect_sheet_eV": {"r²SCAN+rVV10": -1.57, "HSE06+D3(BJ)": -1.65, "rev-vdW-DF2": -1.6, "RPBE+D3(0)": -1.33}, "top_over_an_adatom_on_the_perfect_sheet_eV": {"r²SCAN+rVV10": 1.48, "HSE06+D3(BJ)": 1.64, "rev-vdW-DF2": 1.34, "RPBE+D3(0)": 1.63}}, "agreement": {"barrier_from_above": "The 4 functionals span 0.35 eV (11% of r²SCAN+rVV10's value), and agree on the sign.", "binding_energy": "The 4 functionals span 0.50 eV (23% of r²SCAN+rVV10's value), and agree on the sign.", "top_over_the_free_atom": "The 4 functionals span 0.61 eV (66% of r²SCAN+rVV10's value), and agree on the sign."}, "the_guest's_vibrations_per_cm": {"about": "Harmonic, and negative where imaginary. The sheet is held still, so the top's lowest, which is taken as the one along the path, can be real. Those under about 100, or 200 for H, are within the noise.", "at_the_landing_from_above": [277, 357, 400], "at_the_top": [356, 441, 486]}, "what_zero_point_energy_would_add_to_the_barrier_eV": -0.01, "rates": {"about": "Passages a second of an atom at the upper landing, by harmonic transition-state theory with no tunnelling: the prefactor times exp(−barrier/kT). The prefactor has only the guest's own vibrations and zero-point energy, with the sheet held still and soft or imaginary modes taken as at least 50 cm⁻¹, so it's rough, by a factor of ten or more. It leaves out getting away on the far side, and the atom's leaving, pairing or etching the sheet by easier ways.", "at_25_C": {"log10_of_the_prefactor_per_s": 12.7, "log10_of_the_rate_per_s": {"r²SCAN+rVV10": -38.8, "HSE06+D3(BJ)": -42.9, "rev-vdW-DF2": -37.0, "RPBE+D3(0)": -37.3}, "spread_in_decades": 5.9}, "at_400_C": {"log10_of_the_prefactor_per_s": 12.7, "log10_of_the_rate_per_s": {"r²SCAN+rVV10": -10.1, "HSE06+D3(BJ)": -11.9, "rev-vdW-DF2": -9.3, "RPBE+D3(0)": -9.4}, "spread_in_decades": 2.6}}, "landing_from_above": {"height_A": 1.36, "nearest_neighbours_A": {"N": [1.72, 1.72]}, "moment_in_the_guest's_paw_sphere_muB": 0.06, "guest_bader_charge_e": 0.82, "largest_move_of_a_sheet_atom_A": 0.62, "cell_moment_muB": {"r²SCAN+rVV10": 1.0, "HSE06+D3(BJ)": 1.0, "rev-vdW-DF2": 0.97, "RPBE+D3(0)": 0.99}}, "top_of_the_path": {"height_A": 0.72, "nearest_neighbours_A": {"N": [1.68, 1.73], "C": [1.87]}, "moment_in_the_guest's_paw_sphere_muB": 0.02, "guest_bader_charge_e": 1.17, "largest_move_of_a_sheet_atom_A": 0.69, "sheet_bonds_opened": ["C–N from 1.33 to 1.95 Å"], "cell_moment_muB": {"r²SCAN+rVV10": 1.0, "HSE06+D3(BJ)": 1.0, "rev-vdW-DF2": 0.82, "RPBE+D3(0)": 0.91}, "energy_of_deforming_the_sheet_alone_eV": 3.98}, "path": {"about": "From above to below, in r²SCAN+rVV10 on the quicker settings and the coarser mesh. Energies count from the landing from above, and the images' include the smearing's entropy. Images are only roughly relaxed, on springs, and can lie a few per cent over a saddle. Of two humps in a hop that mirror each other only one was climbed.", "steps": [{"minimum_eV": 0.0, "height_A": 1.36, "nearest_neighbours_A": {"N": [1.72, 1.72]}}, {"hop": "climbed", "top_eV": 3.03, "images_height_A": [1.36, 1.11, 0.95, 0.72, 0.4, -0.03, -0.47, -0.86, -1.03, -1.32, -1.55], "images_eV": [0.0, 0.58, 1.32, 3.03, 2.87, 2.95, 2.67, 2.5, 2.27, 1.82, 1.69], "images_cell_moment_muB": [1.0, 1.0, 1.0, 1.0, 1.0, 1.0, 1.0, 1.0, 1.0, 1.0, 1.0], "its_dips_relaxed": [{"minimum_eV": 2.83, "height_A": 0.5, "nearest_neighbours_A": {"N": [1.63, 1.87], "C": [1.77]}}]}, {"minimum_eV": 1.69, "height_A": -1.55, "nearest_neighbours_A": {"N": [1.59], "C": [1.73]}}, {"hop": "climbed", "top_eV": 2.48, "images_height_A": [-1.55, -1.73, -1.83, -2.07, -2.02, -1.88, -1.63], "images_eV": [1.69, 1.85, 2.48, 0.81, 0.37, 0.15, 0.05], "images_cell_moment_muB": [1.0, 1.0, 1.0, 1.0, 1.0, 1.0, 1.0]}, {"minimum_eV": 0.05, "height_A": -1.63, "nearest_neighbours_A": {"N": [1.68]}}, {"hop": "not climbed, as it looked far lower than the highest"}, {"minimum_eV": 0.0, "height_A": -1.36, "nearest_neighbours_A": {"N": [1.72, 1.72]}}], "crosses_this_far_from_the_axis_A": 1.0}, "structures": {"about": "Cartesian positions in Å, from r²SCAN+rVV10, of the guest and then of 24 of the sheet's atoms about its way.", "cell": [[14.737, 0.0, 0.0], [-7.368, 12.762, 0.0], [0.0, 0.0, 14.0]], "empty": ["N 1.29 -0.75 -0.04", "C -1.17 2.14 -0.06", "N -0.01 1.50 -0.18", "C -1.22 3.56 -0.01", "C 1.27 -2.08 0.02", "C 2.48 -2.84 0.02", "C 2.44 -0.06 -0.06", "C 3.70 -0.72 -0.03", "C 1.16 2.13 -0.11", "C 2.41 1.39 -0.10", "C 0.00 4.27 -0.02", "C 1.22 3.56 -0.04", "C 3.70 -2.14 0.00", "C 3.64 2.10 -0.06", "C -3.69 -0.72 0.02", "C -3.69 -2.13 0.02", "C -2.47 -2.83 0.03", "C -2.44 -0.05 0.08", "N -1.30 -0.74 0.20", "C -3.65 2.11 0.01", "C -2.41 1.39 0.01", "C 0.00 -4.21 0.05", "C -1.26 -2.08 0.10", "C 0.00 -2.78 0.07"], "landing_from_above": ["S 0.25 0.14 1.49", "N 1.31 -0.71 0.44", "C -1.20 2.10 0.17", "N 0.03 1.49 0.44", "C -1.22 3.52 0.11", "C 1.22 -2.09 0.17", "C 2.44 -2.82 0.11", "C 2.49 0.00 0.23", "C 3.69 -0.70 0.10", "C 1.24 2.16 0.23", "C 2.45 1.42 0.19", "C 0.00 4.25 0.11", "C 1.24 3.55 0.10", "C 3.68 -2.13 0.11", "C 3.69 2.13 0.07", "C -3.70 -0.73 -0.13", "C -3.71 -2.14 -0.15", "C -2.48 -2.84 -0.13", "C -2.45 -0.07 -0.16", "N -1.30 -0.75 -0.28", "C -3.65 2.10 -0.04", "C -2.41 1.37 -0.02", "C -0.01 -4.21 -0.04", "C -1.28 -2.09 -0.16", "C -0.01 -2.77 -0.02"], "top_of_the_path": ["S -0.13 0.60 0.58", "N 1.32 -0.75 -0.20", "C -1.31 2.03 0.31", "N 0.13 1.42 -0.86", "C -1.22 3.48 0.24", "C 1.29 -2.08 -0.03", "C 2.49 -2.84 -0.02", "C 2.49 -0.05 -0.26", "C 3.72 -0.73 -0.17", "C 1.29 2.13 -0.46", "C 2.48 1.39 -0.31", "C 0.00 4.20 0.05", "C 1.24 3.52 -0.18", "C 3.71 -2.14 -0.08", "C 3.70 2.12 -0.19", "C -3.74 -0.71 0.05", "C -3.70 -2.12 0.08", "C -2.44 -2.78 0.13", "C -2.56 0.01 0.13", "N -1.33 -0.61 0.25", "C -3.75 2.14 0.07", "C -2.56 1.41 0.15", "C 0.00 -4.19 0.09", "C -1.22 -2.04 0.17", "C 0.01 -2.75 0.09"]}, "run_times": ["r²SCAN+rVV10 relaxations of the perfect sheet's unit in VASP, at eight lattice constants (2 atoms): 292 s on 8 vCPUs (AMD EPYC).", "r²SCAN+rVV10 relaxation in VASP, with any trials of other spin states, 9 runs (71 to 72 atoms): 1,064 to 7,105 s each on 16 vCPUs (AMD EPYC, Intel Xeon).", "a search for resting places and paths, by the learned potential PET-MAD-S 1.6 (72 atoms): 777 s on 8 vCPUs (AMD EPYC).", "r²SCAN+rVV10 relaxation of one image across its path, in VASP, 14 runs (72 atoms): 1,654 to 10,332 s each on 16 vCPUs (AMD EPYC, Intel Xeon).", "r²SCAN+rVV10 search for a saddle in VASP, with the guest's vibrations and any trials of other spin states there, 3 runs (72 atoms): 2,743 to 5,318 s each on 16 vCPUs (AMD EPYC, Intel Xeon).", "single points in VASP, with any trials of other spin states, by r²SCAN+rVV10, rev-vdW-DF2, RPBE+D3(0), 3 runs (71 to 72 atoms): 7,989 to 11,943 s each on 16 vCPUs (AMD EPYC).", "single points in VASP, with any trials of other spin states, by r²SCAN+rVV10, HSE06+D3(BJ), 3 runs (71 to 72 atoms): 2,711 to 4,275 s each on 32 vCPUs (AMD EPYC).", "single points in VASP, with any trials of other spin states, by r²SCAN+rVV10 (71 atoms): 2,069 s on 16 vCPUs (Intel Xeon).", "the guest's vibrations by finite differences, in r²SCAN+rVV10, in VASP (72 atoms): 2,680 s on 16 vCPUs (AMD EPYC).", "single points in VASP, with any trials of other spin states, by r²SCAN+rVV10, rev-vdW-DF2, RPBE+D3(0) (1 atoms): 603 s on 8 vCPUs (AMD EPYC).", "single points in VASP, with any trials of other spin states, by r²SCAN+rVV10, HSE06+D3(BJ) (1 atoms): 312 s on 8 vCPUs (AMD EPYC).", "single points in VASP, with any trials of other spin states, by r²SCAN+rVV10 (1 atoms): 139 s on 8 vCPUs (AMD EPYC)."]}